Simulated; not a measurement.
{"formula": "Ba2Pd(PO4)2", "space_group": "C2/m", "property": "Bader charges", "method": {"name": "r²SCAN, with Bader's analysis of the density", "program": "our DFT code", "known_error": "In our tests on over 100 crystals, our DFT code's and VASP's mean charges of an element differed by 0.01 e in the median, and by about 0.3 e at most, in perchlorates, where our DFT code's match a calculation with all the electrons."}, "notes": ["Sites are numbered by element in the order of the structure's list, and are given only where an element's atoms differ by 0.05 e or more.", "A Bader charge is not an oxidation state: in a salt it's usually smaller, and in an alloy it also counts how the atoms share the space.", "Our own script averages the atoms' charges, and gives any maximum of the density on a bond between two like atoms of a non-metal or metalloid to those atoms.", "The remaining notes are on the crystal's structure and ground state.", "In our tests on compounds of Rh, Ir, Pd, Pt or Au with oxygen or a halogen, the gap in r²SCAN was typically 30 to 50% narrower than HSE06's, which may itself be too wide."], "structure": {"cell": {"a": 12.248, "b": 5.196, "c": 6.909, "beta": 104.83}, "sites": [["Ba", "4i", 0.3283, 0, 0.2867], ["Pd", "2a", 0, 0, 0], ["P", "4i", 0.3644, 0, 0.7949], ["O", "4i", 0.2446, 0, 0.6554], ["O", "4i", 0.453, 0, 0.6777], ["O", "8j", 0.1274, 0.2598, 0.0648]], "relaxed_in": "r²SCAN", "starting_structure": "a calculated one, made by putting other elements into a structure from the Materials Project or the Crystallography Open Database and relaxing it with the learned potential PET-OMat"}, "values": {"mean_charges_e": {"Ba": 1.69, "Pd": 0.98, "P": 3.85, "O": -1.51}, "charges_of_unlike_sites_e": {"O1": -1.57, "O2": -1.58, "O3": -1.44}, "mean_basin_volumes_Å3": {"Ba": 24.8, "Pd": 20.9, "P": 2.9, "O": 15.9}}, "ground_state": {"method": "r²SCAN", "program": "our DFT code", "energy_above_hull_meV_per_atom": 6, "magnetic_order": "none"}, "notes_on_the_results": {"notes": ["The basins leave out 4% of the cell, where the density is under 0.001 electrons per bohr³."]}, "run_times": {"this_property": ["Our DFT code, r²SCAN single point with Bader charges (13 atoms, 192 k-points): 36 s on 4 vCPUs (AMD EPYC)."]}}